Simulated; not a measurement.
{"material": "amorphous Zn₆₈W₂₀In₁₂ oxide", "nominal_atomic_percent": {"In": 4.88, "O": 59.35, "W": 8.13, "Zn": 27.64}, "how_its_cells_were_made": "The learned potential PET-MAD-S 1.6 cooled 6 melts of about 100 atoms (starting temperature 2500 to 4200 K) at 55 to 93 K/ps, with its pressure corrected to DFT's, to 45% of their starting temperature, and then to 300 K in a few ps. VASP, in r²SCAN+rVV10 without spin, then relaxed each glass's atoms and volume at 0 K. Springs kept the hot anions from pairing. So fast a quench leaves more disorder than a real glass has, and the composition may really crystallise or unmix.", "cells": 6, "density": {"method": "The volume that VASP's r²SCAN+rVV10 gave after the learned potential's quench.", "known_error": "It was 4% from the measured density (root mean square) in 45 oxide glasses and dense films.", "g_per_cm3": 6.13}, "thermal_conductivity": {"method": "Calculated by the harmonic theory of Allen and Feldman, in r²SCAN+rVV10 without spin, by our plane-wave PAW DFT code. That relaxed each cell's atoms again at its volume, to 0.003 eV/Å, and found its force constants by perturbation theory, at 500 eV and Γ. They were interpolated to 4×4×4 wavevectors, with the long-ranged forces of the Born charges. A mode's diffusivity sums its couplings to the others by the heat flux, and we gave that sum's delta function a Gaussian's standard deviation of 0.89 to 0.98 meV, which is four spacings of the lower half of the modes. The modes have Bose–Einstein statistics, and the structure is frozen at every temperature. Anharmonicity, the long free paths of sound waves, any electrons' heat and a film's interfaces are left out.", "known_error": "It usually reads low, and it failed its check on films. For about 55 bulk oxide glasses at room temperature, it gave a median 0.8 of the measured value, and 0.65 to 1.1 for eight in ten. About a quarter of those were measured as diffusivities, which we multiplied by our own heat capacities. For 19 oxide and nitride films the median was 0.8 too, but that range was 0.5 to 1.6, and it predicted the changes between one laboratory's films no better than assuming none. In–Zn and In–Ga–Zn oxides read 0.45 to 0.75, and no oxide of Hf or Zr could be checked. Other temperatures are nearly unchecked, and the cold values can be much lower still, as Si₃N₄'s was at 100 K.", "numerical_tests": "In tests on three to fourteen oxide cells each, other k-points, a higher cutoff or HSE06 moved the value at 300 K by under 2%. Twice the atoms moved Al₂O₃'s by 2%, and SiO₂'s by −1 ± 8%. VASP's force constants, with our own sum, agreed within 3% in two cells.", "at_300_k_w_per_m_k": 0.621, "its_standard_error_over_the_cells": 0.03, "by_cell_at_300_k_w_per_m_k": {"1": 0.497, "2": 0.615, "3": 0.665, "4": 0.646, "5": 0.56, "6": 0.743}, "thermal_diffusivity_at_300_k_mm2_per_s": 0.25, "by_temperature_w_per_m_k": {"100 K": 0.381, "150 K": 0.481, "200 K": 0.546, "250 K": 0.59, "300 K": 0.621, "400 K": 0.659, "500 K": 0.681, "600 K": 0.693}}, "minimum_thermal_conductivity": {"method": "Cahill and Pohl's formula, for comparison, with the speeds of sound from Voigt's averages of VASP's r²SCAN+rVV10 elastic constants. For those a learned potential proposed how the ions follow a strain.", "known_error": "For about 75 oxides and nitrides, the value at 300 K was a median 1.0 times the measured one, and 0.7 to 1.6 for eight in ten. Such cells' Young's moduli average about a fifth under the measured ones, so the speeds are probably a tenth low.", "longitudinal_and_transverse_speeds_km_per_s": [4.31, 2.1], "at_300_k_w_per_m_k": 0.79, "at_high_temperature_w_per_m_k": 0.86}, "thermodynamics": {"method": "Our harmonic sums over the same r²SCAN+rVV10 modes of our DFT code, at constant volume.", "known_error": "They weren't checked against measurements. They leave out anharmonicity, expansion, the glass transition and the configurational entropy.", "heat_capacity_j_per_g_k": {"100 K": 0.199, "150 K": 0.275, "200 K": 0.332, "250 K": 0.373, "300 K": 0.404, "400 K": 0.444, "500 K": 0.467, "600 K": 0.481}, "vibrational_entropy_at_300_k_j_per_k_and_mole_of_atoms": 23.4, "zero_point_energy_mev_per_atom": 63.0}, "vibrations": {"method": "Our sums over the same harmonic r²SCAN+rVV10 modes and Allen–Feldman diffusivities of our DFT code, with the cells pooled. A participation ratio is 1 where all atoms share a mode's energy equally.", "known_error": "They weren't checked against measurements. In four cells of various glasses, VASP's wavenumbers agreed within about 5 cm⁻¹ (root mean square). So small a cell describes the lowest band poorly, and overstates a localised mode's participation ratio.", "columns": ["per cent of the modes", "their mean diffusivity in mm²/s", "per cent of the conductivity at 300 K", "their mean participation ratio at Γ", "per cent of the infrared intensity at Γ, by the Born charges of every cell"], "by_wavenumber_per_cm": {"0 to 100": [14.8, 0.399, 29.9, 0.29, 1.7], "100 to 200": [22.4, 0.299, 33.0, 0.35, 7.0], "200 to 300": [14.9, 0.207, 14.2, 0.36, 9.1], "300 to 400": [13.0, 0.174, 9.2, 0.26, 17.0], "400 to 500": [10.7, 0.165, 6.3, 0.19, 15.5], "500 to 600": [8.3, 0.131, 3.3, 0.13, 13.1], "600 to 700": [6.3, 0.132, 2.0, 0.09, 11.0], "700 to 800": [3.6, 0.174, 1.2, 0.09, 13.2], "800 to 900": [3.5, 0.125, 0.7, 0.08, 9.5], "900 to 1000": [2.4, 0.044, 0.1, 0.04, 2.8], "1000 to 1100": [0.1, 0.004, 0.0, 0.03, 0.0]}}, "dielectric_response": {"method": "Perturbation theory in r²SCAN+rVV10 by our DFT code, on a shifted 2×2×2 mesh, with the ions' part from the harmonic modes at Γ. One soft mode can dominate that part in a cell, so these are medians over every cell.", "known_error": "These weren't themselves checked against measurements. In 356 oxide cells both constants were a median 2% above those of a method in VASP, whose static constant erred by about 25% against measured oxides. That one was 1.6 to 1.8 times too high for five of nine films with much La or Zr, and only 0.4 to 0.6 of the four highest measured constants, those of Nb₂O₅, SrTa₂O₆, LaLuO₃ and a bismuth borate.", "electronic_dielectric_constant": 4.04, "static_dielectric_constant": 14.2, "mean_born_charges_e": {"In": 3.35, "O": -2.01, "W": 5.2, "Zn": 2.18}}, "run_times": ["r²SCAN+rVV10 relaxation, perturbation theory with a field and Allen–Feldman sums in our DFT code, 6 runs (96 to 103 atoms): 477 to 716 s each on 16 vCPUs (AMD EPYC)."]}